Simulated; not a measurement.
{"formula": "Cd4As2Br3", "space_group": "Pa-3", "property": "the band gap in the modified Becke–Johnson potential, a semilocal stand-in for a hybrid", "method": {"name": "the mBJ potential, starting from the crystal as relaxed in r²SCAN+rVV10", "program": "VASP 6.6.1", "run_in": "mBJ", "in_general": "Tran and Blaha's potential (2009) is made for gaps. It is self-consistent on the ground state's structure and magnetic order, without spin–orbit coupling. In our tests against measured gaps, it erred by 0.2 eV without bias for 29 common s–p semiconductors, where r²SCAN was 0.55 too low. mBJ averaged 0.7 too low for wide-gap insulators, 0.4 for empty d shells and 1.3 for copper(I). Open d shells can be far off. VASP gives the potential and its levels, and our own scripts find the band edges.", "caveats": ["The authors of mBJ fitted its two parameters to the measured band gaps of 23 solids, and this crystal may have been among them."]}, "structure": {"cell": {"a": 12.62}, "sites": [["Cd", "8c", 0.2186, 0.2186, 0.2186], ["Cd", "24d", 0.0139, 0.7485, 0.4742], ["As", "8c", 0.101, 0.101, 0.101], ["As", "8c", 0.4453, 0.4453, 0.4453], ["Br", "24d", 0.0679, 0.7389, 0.6888]], "relaxed_in": "r²SCAN+rVV10", "starting_structure": "a measured one from the Crystallography Open Database"}, "values": {"band_gap_in_mBJ_in_eV": 2.04, "excess_of_the_least_direct_gap_over_the_band_gap_in_mBJ_in_eV": 0}, "notes_on_the_results": {"notes": ["Band gap in mBJ, by VASP, on the structure that r²SCAN+rVV10 gave: 2.04 eV, direct, at Γ.", "The potential's strength c, which follows from the cell's mean of |∇ρ|/ρ, is 1.28. Becke and Johnson's own potential has c = 1.", "Band gap in r²SCAN+rVV10 itself, by our DFT code in the ground state: 1.45 eV, direct, at Γ."]}, "run_times": {"this_calculation": ["VASP, mBJ ground state and band-edge search (72 atoms, 2×2×2 k-mesh): 3.7 h on 60 vCPUs (Intel Xeon)."]}}